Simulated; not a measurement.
{"formula": "SrCaAuSb", "space_group": "F-43m", "property": "Raman spectrum", "method": {"name": "harmonic modes at Γ, from force constants by displacements in r²SCAN+rVV10, and Born charges and Raman tensors by perturbation theory in r²SCAN, with Placzek's formula for a powder's areas at 532 nm and 300 K, off resonance", "program": "The DFT code, with our own scripts for the modes, their symmetries and their areas", "known_error": "In our tests on 40 insulators, half of 110 measured Raman lines were met within 1.4%, and nine in ten within 7%; the line of largest area was the one that is measured strongest in 8 of 10 crystals (whose spectra we took from memory), and no efficiency was set against a measured one."}, "notes": ["Strongest means of largest area. Widths aren't calculated, and a narrow line may stand taller.", "Only a few kinds of bond are examined in naming a mode's motion, so it may also stretch others.", "Stability away from Γ wasn't calculated.", "The values leave out spin–orbit coupling.", "The remaining notes are on the crystal's structure and ground state.", "Without spin–orbit coupling, a narrow gap in r²SCAN+rVV10 of a compound of Sb, Te, Hg or Tl can be too wide as well as too narrow.", "With spin–orbit coupling a gap in r²SCAN+rVV10 is usually too narrow, so it needn't be nearer the real one than the gap without."], "caution": "Some of these results are doubtful; see the notes after them.", "structure": {"cell": {"a": 7.646}, "sites": [["Sr", "4a", 0, 0, 0], ["Ca", "4b", 0.5, 0.5, 0.5], ["Au", "4c", 0.25, 0.25, 0.25], ["Sb", "4d", 0.75, 0.75, 0.75]], "relaxed_in": "r²SCAN+rVV10", "starting_structure": "a calculated one from the Alexandria database"}, "values": {"lines_allowed_by_symmetry": 3, "strongest_line_cm-1": 154, "strongest_line_percent_of_area": 64, "strongest_line_efficiency_1e-9_per_cm_per_sr": 11000, "total_efficiency_1e-9_per_cm_per_sr": 17000, "lines": [{"frequency_cm-1": 48, "symmetry": "T2", "area_percent_of_strongest": null, "kinetic_energy_and_motion": "Au 56%, Sb 26%"}, {"frequency_cm-1": 128, "symmetry": "T2", "area_percent_of_strongest": 56, "kinetic_energy_and_motion": "Sr 48%, Sb 45%; stretches Sr–Sb"}, {"frequency_cm-1": 154, "symmetry": "T2", "area_percent_of_strongest": 100, "kinetic_energy_and_motion": "Ca 77%, Sr 22%; stretches Ca–Sb"}], "optical_modes_by_where_symmetry_allows_them": {"Raman and infrared": "3T2"}, "mean_electronic_permittivity": 23.21}, "ground_state": {"method": "r²SCAN+rVV10", "program": "dft", "energy_above_hull_meV_per_atom": 47, "magnetic_order": "none"}, "notes_on_the_results": {"notes": ["Its lines under 50 cm⁻¹ aren't counted among the strongest, in the shares or in the efficiencies. They lie close to the laser's own line, and their areas go nearly as the inverse square of an unsure frequency. As calculated, and in percent of the strongest line above 50 cm⁻¹, the area is 33 at 48 cm⁻¹.", "With a least direct gap of only 0.80 eV in r²SCAN+rVV10, the Raman strengths are rough, and in our test a gap of 1.2 eV gave ZnO the wrong strongest line. They grow fast as a gap narrows, so any error in the gap shows in them, and a laser of 2.33 eV that is near the real gap, or above it, gives other strengths, by resonance.", "Polar modes are given at their transverse frequencies, with only the Raman area that is scattered within about 15 cm⁻¹ of those. Their longitudinal and oblique waves scatter at other frequencies, up to 169 cm⁻¹, and are left out of the lines, the total and the shares."]}, "run_times": {"this_property": ["r²SCAN+rVV10 finite-difference Γ-point phonons with their ground state (4 atoms, 6×6×6 k-mesh): 28 s on 4 vCPUs (AMD EPYC).", "r²SCAN DFPT permittivity and Born charges with their ground state (4 atoms, 6×6×6 k-mesh, 10×10×10 k-mesh for the density and further k-points of its own for the field's response): 99 s on 4 vCPUs (AMD EPYC).", "r²SCAN DFPT Raman tensors and χ⁽²⁾ with their ground state (4 atoms, 5×5×5 k-mesh, 8×8×8 k-mesh for the density and further k-points of its own for the field's response): 4.8 min on 16 vCPUs (AMD EPYC).", "Together these used 85 vCPU-minutes."]}}